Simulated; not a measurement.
{"subject": "Segregation of B to the coincidence interface of Ir(111) with two sheets of graphene", "series": ["Guests at the coincidence interface of Ir(111) with two sheets of graphene, in which the guest changes", "B at the interfaces of Ir (fcc), in which the other material or the faces that meet changes"], "method": "Plane-wave PAW r²SCAN+rVV10, at a cutoff of 570 eV, with no spin–orbit coupling, zero-point energy or entropy. The periodic cell has 142 sites and one guest for every 0.83 nm² of the interface, 9.8 Å from its images. Its size is fixed, and its second interface, whose atoms are held, is 14.4 Å away across the Ir. The learned potential PET-MAD proposed forms at the interface from 68 starts. r²SCAN+rVV10 relaxed 8 of those forms, mostly the likeliest to be lowest. The perfect crystal, in a cell of 108 sites, was searched likewise. The starts had the guest both on sites and in holes, and an atom that it replaces goes to the perfect crystal. A guest beside a vacancy wasn't tried, and a large one may lie lower there. Nor was it tried on the sites of the C or inside that, where it may lie lower. Relaxations ran to 0.015 eV/Å, looser than the program's default, on 6 k-points with a Gaussian smearing of 0.25 eV. Each energy is a single point on 36 k-points, at a smearing of 0.15 eV, with a search for lower electronic states, extrapolated to no smearing. In those the program solves a few k-points and interpolates to the rest, which isn't its default, and the search's trials take a coarser mesh. The other cells' meshes are about as dense. The other methods are such single points on r²SCAN+rVV10's lowest structures, scaled to their own volume of Ir: rev-vdW-DF2 (390 eV, lengths × 1.0068) and RPBE+D4 (390 eV, lengths × 0.9969). Neighbours are an element's atoms up to 1.25 times as far as its nearest. A segregation energy is a form's energy less that of the guest's lowest form in the perfect crystal, so a negative one means that the interface binds it. Whether the guest would dissolve or precipitate isn't tested.", "known_errors": "In our tests on 6 cases at interfaces, twice the area moved the lowest segregation energy by 0.04 eV on average (8% of the mean size, and at most 0.11 eV), and the change in the work of separation by 0.07 eV on average (8% of the mean size, and at most 0.18 eV). Harder searches on other potentials found a form over 0.05 eV lower, in the bulk or at the interface, in none of 20 random cases, and on the faces in 4 of 20. None of those tests had a compound wire or SiO2. ", "lab_check": "Too few measurements could be compared to pass or fail our segregation energies at interfaces. Against the only one, a loosely measured enthalpy at Al's interface with Al₂O₃, r²SCAN bound the guest too weakly, by 57% of the measured size.", "clean_interface": {"method": "r²SCAN+rVV10", "surface_cells_of_wire_and_partner": [13, 16], "angle_between_their_shortest_lattice_vectors_deg": 13.9, "wire_strain_percent": 0, "partner_principal_strains_percent": [-0.5, -0.5], "wire_thickness_A": 14.4, "partner_thickness_A": 6.8, "wire_atoms_in_a_full_layer": 13, "wire_atoms_added_at_the_interface": 0, "wires_outer_layers": [{"atoms": 13, "spacing_from_the_partners_first_layer_A": 3.46}], "pairs_across_the_interface": {"Ir-C": {"shortest_A": 3.44}}, "work_of_separation_J_m2": 0.58, "work_of_parting_one_layer_within_the_wire_J_m2": 6.01, "found_by": "learned potentials' searches over translations and the number of the wire's atoms, with the lowest forms relaxed in r²SCAN+rVV10. The orientation and termination were chosen, and the interface was kept sharp."}, "in_the_perfect_crystal": [{"form": "interstitial", "r²SCAN+rVV10": {"nearest_site_of_the_clean_cell_A": 1.92, "guest_to_neighbours_A": {"Ir": [2.05, 2.05, 2.05, 2.05, 2.05, 2.05]}, "guest_Voronoi_volume_A3": 8.6, "largest_move_of_the_host_A": 0.13, "guest_Bader_charge_e": 0.4}}, {"form": "in place of Ir", "r²SCAN+rVV10": {"site_without_the_guest": {"neighbours": "12 Ir at a mean 2.71 Å", "Voronoi_volume_A3": 14.1}, "guest_off_that_site_A": 1.28, "guest_to_neighbours_A": {"Ir": [2.05, 2.05, 2.05, 2.05, 2.56]}, "guest_Voronoi_volume_A3": 12.5, "largest_move_of_the_host_A": 0.06, "guest_Bader_charge_e": 0.47, "above_the_lowest_eV": 0.7}}], "at_the_interface": [{"form": "interstitial, 0.5 Å from the plane", "such_places_per_nm2": 3.63, "r²SCAN+rVV10": {"nearest_site_of_the_clean_cell_A": 1.94, "guest_to_neighbours_A": {"Ir": [2.01, 2.02, 2.02], "C": [2.32, 2.65, 2.8, 2.81]}, "guest_Voronoi_volume_A3": 13.3, "largest_move_of_the_host_A": 0.17, "guest_Bader_charge_e": 0.5, "segregation_energy_eV": -1.31}}, {"form": "interstitial, 0.6 Å from the plane", "such_places_per_nm2": 3.63, "r²SCAN+rVV10": {"nearest_site_of_the_clean_cell_A": 1.94, "guest_to_neighbours_A": {"Ir": [2.0, 2.01, 2.01], "C": [2.44, 2.58, 2.93, 2.94]}, "guest_Voronoi_volume_A3": 13.5, "largest_move_of_the_host_A": 0.16, "guest_Bader_charge_e": 0.51, "segregation_energy_eV": -1.24}}, {"form": "interstitial, 0.3 Å from the plane", "such_places_per_nm2": 1.21, "r²SCAN+rVV10": {"nearest_site_of_the_clean_cell_A": 2.09, "guest_to_neighbours_A": {"C": [1.91], "Ir": [2.06, 2.07, 2.07]}, "guest_Voronoi_volume_A3": 12.2, "largest_move_of_the_host_A": 0.2, "guest_Bader_charge_e": 0.51, "segregation_energy_eV": -1.1}}, {"form": "in place of Ir, 2.2 Å from the plane (the roomiest site)", "such_places_per_nm2": 3.63, "r²SCAN+rVV10": {"site_without_the_guest": {"neighbours": "9 Ir at a mean 2.70 Å and 9 C at a mean 3.96 Å", "Voronoi_volume_A3": 17.5}, "guest_off_that_site_A": 1.01, "guest_to_neighbours_A": {"Ir": [2.09, 2.09, 2.14, 2.15]}, "guest_Voronoi_volume_A3": 15.4, "largest_move_of_the_host_A": 0.1, "guest_Bader_charge_e": 0.31, "segregation_energy_eV": 0.08}}], "lowest_form": {"segregation_energy_eV": {"r²SCAN+rVV10": -1.31, "rev-vdW-DF2": -1.17, "RPBE+D4": -1.23}, "agreement": "The methods agree on the sign. In r²SCAN+rVV10, rev-vdW-DF2 and RPBE+D4 the interface binds the guest. They span 0.14 eV, or 11% of the largest."}, "structure": {"about": "The lowest form at the interface, relaxed in r²SCAN+rVV10, in Å, from the guest outwards. The interface is normal to z.", "cell": [[9.488, 2.348, 0.0], [-6.777, 7.043, 0.0], [0.0, 0.0, 21.22]], "atoms": "B 0.00 0.00 0.00; Ir -1.42 -0.82 -1.16; Ir 1.45 -0.81 -1.15; Ir 0.01 1.66 -1.15; C -0.18 -0.13 2.31; C 0.84 0.86 2.36; C 0.16 -1.50 2.36; C -1.54 0.27 2.34; C 2.20 0.46 2.34; C 0.50 2.22 2.34; C 1.52 -1.89 2.34; Ir 0.02 0.02 -3.37; Ir 0.02 -3.15 -1.21; Ir -2.73 1.59 -1.21; C -1.87 1.63 2.32; Ir 2.75 1.60 -1.21; C -0.85 -2.47 2.33; C -2.55 -0.71 2.32; C 2.53 -0.91 2.33; C -0.86 2.61 2.31; C -2.21 -2.08 2.31; C 3.21 1.44 2.30; C 1.52 3.20 2.31; Ir -4.06 -0.77 -1.20; Ir -2.70 -3.13 -1.20; Ir -2.68 0.02 -3.38; Ir -1.33 -2.33 -3.38; Ir 2.73 -3.12 -1.20; Ir 1.36 -2.32 -3.37; Ir -1.34 2.35 -3.37; Ir -1.35 3.93 -1.20; Ir 4.09 -0.76 -1.20; Ir 1.37 3.93 -1.20; Ir 1.37 2.35 -3.37; Ir 2.72 0.02 -3.38; C 1.85 -3.26 2.31; C -3.23 2.03 2.29; C -0.52 -3.84 2.31; C -3.91 -0.32 2.29; C 2.87 2.81 2.29; C 3.89 -1.30 2.29; C -1.19 3.98 2.28; C -4.25 1.05 2.28; C 4.57 1.05 2.28; C 1.18 4.57 2.29; C 4.90 -0.32 2.28; C -3.57 3.40 2.29; C 4.23 -2.67 2.29; C 0.70 0.80 5.60; C 1.04 -0.57 5.61; Ir -5.41 1.58 -1.20; C -0.65 1.19 5.61; Ir -4.05 2.36 -3.37; Ir 0.02 -1.55 -5.57; Ir 4.08 -2.33 -3.37; Ir -1.34 0.80 -5.57; Ir 1.38 0.80 -5.57; C 0.02 -1.55 5.62; C -1.67 0.22 5.60; C -1.33 -1.15 5.61; C 1.72 1.78 5.58; C 2.40 -0.96 5.60; C -5.60 1.44 2.28; C -0.99 2.56 5.60; C 0.36 -2.92 5.61; Ir -5.41 0.01 -3.37; C -3.03 0.61 5.58; Ir -2.69 -1.55 -5.57; Ir 2.73 -1.55 -5.57; Ir 0.02 3.15 -5.57; Ir 5.44 0.02 -3.37; C -2.35 -2.13 5.60; C 3.07 1.39 5.57; C 3.41 0.02 5.58; C 1.38 3.15 5.58; C 0.02 3.54 5.60; C 2.73 -2.33 5.61; C 6.26 -0.71 2.28; C 1.72 -3.31 5.60; C -2.35 2.95 5.60; C -3.37 1.98 5.58; C -0.65 -3.89 5.60; C -4.04 -0.37 5.57; C -2.01 -3.50 5.61; C -3.70 -1.74 5.58; Ir -1.34 -3.90 -5.57; Ir -4.05 0.80 -5.57; Ir 1.38 -3.90 -5.57; Ir -2.70 3.15 -5.57; Ir 2.73 3.15 -5.57; C -5.94 2.81 2.30; Ir 4.09 0.80 -5.58; C 6.60 -2.08 2.29; C 4.77 -0.37 5.58; C 4.09 -2.72 5.60; C -4.72 2.37 5.58; C -5.40 0.02 5.56; C 5.11 -1.74 5.60; Ir -6.76 2.36 -3.37; Ir 6.79 -2.34 -3.37; Ir 5.44 -1.55 -5.57; Ir -1.34 -0.76 -7.80; Ir 1.37 -0.76 -7.80; Ir 0.02 1.58 -7.80; C -5.74 1.39 5.57; Ir 0.02 -3.11 -7.80; Ir -2.69 1.58 -7.80; Ir 2.73 1.58 -7.80; C 6.46 -2.13 5.60; Ir -2.69 -3.11 -7.80; Ir -4.05 -0.77 -7.79; Ir 2.73 -3.11 -7.79; Ir -1.34 3.93 -7.80; Ir 4.08 -0.76 -7.80; Ir 1.37 3.93 -7.79; Ir 0.02 -1.55 9.05; Ir -1.33 0.80 9.06; Ir 1.38 0.80 9.06; C -7.09 1.78 5.58; Ir -2.69 -1.55 9.06; Ir 2.73 -1.54 9.06; Ir 0.02 3.15 9.06; Ir -5.40 1.58 -7.79; Ir -1.33 -3.89 9.06; Ir -4.04 0.80 9.06; Ir 1.38 -3.89 9.06; Ir -2.69 3.15 9.06; Ir 4.09 0.80 9.06; Ir 2.74 3.15 9.06; Ir 0.02 0.02 -9.99; Ir -2.69 0.02 -9.99; Ir -1.33 -2.33 -10.00; Ir 1.38 -2.33 -9.99; Ir -1.33 2.37 -10.00; Ir 2.73 0.02 -10.00; Ir 1.38 2.37 -9.99; Ir 5.44 -1.55 9.06; Ir -4.05 2.37 -9.99; Ir 4.09 -2.33 -10.00; Ir -5.40 0.02 -9.99; Ir 5.44 0.02 -10.00; Ir -6.75 2.37 -9.99; Ir 6.80 -2.33 -10.00"}, "run_times": ["r²SCAN+rVV10 stresses of the perfect crystal, for its lattice, in the DFT code (1 atoms): 8 s on 16 vCPUs (AMD EPYC).", "relaxations with the learned potential PET-MAD, which propose the guest's sites, 2 runs (108 to 142 atoms): 84 to 385 s each on 16 vCPUs (AMD EPYC, Intel Xeon).", "r²SCAN+rVV10 relaxation, 16 runs (108 to 143 atoms): 337 to 2,814 s each on 8 vCPUs (AMD EPYC, Intel Xeon).", "r²SCAN+rVV10 single point, with a search for lower electronic states, in the DFT code, 4 runs (108 to 142 atoms): 331 to 1,037 s each on 16 vCPUs (AMD EPYC, Intel Xeon).", "rev-vdW-DF2 stresses of the perfect crystal, for its lattice, in the DFT code (1 atoms): 9 s on 16 vCPUs (AMD EPYC).", "rev-vdW-DF2 single point, with a search for lower electronic states, in the DFT code, 2 runs (109 to 143 atoms): 20 to 27 s each on one H100.", "rev-vdW-DF2 single point, with a search for lower electronic states, in the DFT code, 2 runs (108 to 142 atoms): 17 to 19 s each on one H200.", "RPBE+D4 stresses of the perfect crystal, for its lattice, in the DFT code (1 atoms): 8 s on 16 vCPUs (AMD EPYC).", "RPBE+D4 single point, with a search for lower electronic states, in the DFT code, 2 runs (109 to 143 atoms): 20 to 24 s each on one H100.", "RPBE+D4 single point, with a search for lower electronic states, in the DFT code, 2 runs (108 to 142 atoms): 20 to 22 s each on one H200.", "r²SCAN+rVV10 single point, with a search for lower electronic states, in the DFT code, 4 runs (142 to 143 atoms): 43 to 49 s each on one H100."]}